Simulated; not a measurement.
{"formula": "KBi2CuS4", "space_group": "Cmc2_1", "property": "lattice thermal conductivity", "of": {"temperature_K": 300}, "method": {"name": "the phonons' Boltzmann equation with three-phonon, four-phonon and isotope scattering, and wave-like tunnelling between branches, on forces from r²SCAN", "program": "The DFT code, phono3py 4.13 and FourPhonon 1.3, with our own scripts for the force constants", "known_error": "In our tests near 300 K, some in PBEsol, crystals that were too anharmonic for this method or had imaginary modes came out at 0.3 to 4 times the measured value."}, "notes": ["An element's sites are numbered in the order in which the structure lists them.", "Wavevectors q are in the reciprocal axes of the conventional cell.", "The vibrations are calculated without spin–orbit coupling, which can shift them with such heavy atoms.", "The remaining notes are on the crystal's structure and ground state.", "The ground state's two gaps alone don't show whether spin–orbit coupling has inverted the bands.", "r²SCAN puts Cu's and Ag's filled d levels too high, so such a compound's gap is typically 0.6 to 1.1 eV too narrow, and can close.", "With spin–orbit coupling a gap in r²SCAN is usually too narrow, unless the bands are inverted, so it needn't be nearer the real one than the gap without."], "caution": "Some of these results are doubtful; see the notes after them.", "structure": {"cell": {"a": 4.022, "b": 13.821, "c": 14.33}, "sites": [["K", "4a", 0, 0.1112, 0], ["Bi", "4a", 0, 0.3493, 0.2098], ["Bi", "4a", 0, 0.3817, 0.827], ["Cu", "4a", 0, 0.1486, 0.5262], ["S", "4a", 0, 0.0158, 0.78], ["S", "4a", 0, 0.2546, 0.373], ["S", "4a", 0, 0.2671, 0.6431], ["S", "4a", 0, 0.4289, 0.0065]], "relaxed_in": "r²SCAN", "starting_structure": "a measured one from the Crystallography Open Database"}, "values": {"conductivity_W_per_m_K": null}, "ground_state": {"method": "r²SCAN", "program": "dft", "energy_above_hull_meV_per_atom": 1, "magnetic_order": "none"}, "notes_on_the_results": {"notes": ["The conductivity isn't settled, since at 300 K the calculated widths of its phonons are on average 10.3% of their frequencies, and we trust this perturbation theory only up to 8%. The fitted force constants give no imaginary phonon.", "The solution itself came to 0.73 W/(m K), as a mean over directions. That and the figures below may be far off, and count as no values. In our tests, crystals that were too anharmonic mostly came out at 0.4 to 0.9 times their measured conductivities, but CuI at 4 times. The force constants were fitted to the forces in 86 randomly displaced supercells, with Born charges found by perturbation theory with r²SCAN.", "By direction, the solution came to 1.25 W/(m K) along a, 0.48 along b and 0.46 along c.", "The heat capacity is 1.59 MJ/(m³ K). In displacements as large as classical thermal motion's, the cubic forces are 24% of the harmonic ones. The strongest bonds set that figure, which says little of a loosely held atom. Over all the modes, most of which carry little heat, the phonons' widths are on average 10.3% of their frequencies. Four-phonon collisions make 26% of the scattering of those that carry the heat.", "Half of the heat is carried by phonons below 35 cm⁻¹, and nine tenths below 153, in a spectrum that reaches 298. Half is carried by free paths of over 3.0 nm, in modes that hold 1.7% of the heat capacity. Half is carried by phonons that are faster than 1.7 km/s, and half by those that live longer than 2.5 ps. These medians follow whichever modes still carry the heat, so more scattering can raise them. Those figures are of the mean over directions. In the worst one, half of the heat is carried by modes that hold 0.27% of the heat capacity, and the carriers' velocities have a median component that way of 1.1 km/s, and their lifetimes a median of 4.8 ps. In the best, those are 2.0%, 1.6 km/s and 1.5 ps.", "By frequency, in steps of 20 cm⁻¹ from zero, the shares of the heat are 29, 25, 8, 9, 3, 7, 5, 6, 1 and 2%, with 5% above 200. By branch, counted from the lowest at each wavevector, the first 6 carry 21, 20, 10, 3, 5 and 1%, and the other 42 together 40%.", "These are the 8 modes with the largest shares of the heat on this mesh of 750 wavevectors, each with its number of equivalent wavevectors, its frequency, speed and lifetime, and their joint share: branch 2 at q = (1/15, 0, 0), ×2, 14 cm⁻¹, 2.5 km/s, 23 ps, 2.2%; branch 2 at q = (1/15, 1/5, 0), ×4, 15 cm⁻¹, 2.0 km/s, 24 ps, 2.2%; branch 1 at q = (0, 0, 1/5), ×2, 8 cm⁻¹, 1.6 km/s, 66 ps, 2.1%; branch 1 at q = (1/15, 0, 0), ×2, 9 cm⁻¹, 2.0 km/s, 34 ps, 2.1%; branch 2 at q = (1/15, 0, 1/5), ×4, 16 cm⁻¹, 2.3 km/s, 16 ps, 1.9%; branch 3 at q = (1/15, 0, 0), ×2, 23 cm⁻¹, 3.8 km/s, 8.0 ps, 1.8%; branch 1 at q = (1/15, 1/5, 0), ×4, 12 cm⁻¹, 1.8 km/s, 22 ps, 1.7%; branch 1 at q = (1/15, 1/5, 1/5), ×8, 14 cm⁻¹, 1.9 km/s, 11 ps, 1.5%. The modes nearest Γ also stand for the longer waves that the mesh misses, so their shares, and those of the lowest frequencies, depend on the mesh. The four-phonon rates are sampled at random, so the lifetime and share of a mode that is scattered mostly that way can be far off.", "It would be 28% higher without four-phonon scattering, the same with one isotope of each element, and 1% lower by relaxation times, which treat every collision as resisting the flow. Tunnelling between modes gives 46% of it, or 0.34 W/(m K), which is left out of the shares of the heat above. Our own correction for the longest sound waves, which phono3py's mesh samples poorly, gives 6% of the conductivity. In grains of 100 nm, whose walls scatter every phonon, it is 0.68 W/(m K), or 93% as much. That includes 0.34 W/(m K) of tunnelling, which was calculated again with the walls' scattering added to the modes' widths. Of the heat in those grains, tunnelling aside, half is carried below 42 cm⁻¹ and nine tenths below 156, and the lowest three branches carry 45%. With tunnelling, the conductivity within such a grain is 1.18 W/(m K) along a, 0.44 along b and 0.43 along c. Tunnelling isn't calculated again for the mean values without four-phonon scattering and with one isotope of each element, but is held at 0.34 W/(m K).", "By the fitted force constants, the lowest optical mode at Γ is 25 cm⁻¹, moving the atoms mostly along a, with 90% of its kinetic energy on Bi (46% on Bi1 and 43% on Bi2); and the lowest mode of the waves that double the cell, at q = (0, 0, 1/2), is 18 cm⁻¹, moving the atoms mostly along a, with 76% of its kinetic energy on Bi (39% on Bi1 and 37% on Bi2) and 14% on S. Under 40 cm⁻¹ the fit can be off by tens of cm⁻¹, and can hide a weak instability. A mode can be low because its atoms are heavy, so these shares needn't show which atom is held most loosely.", "At 300 K its phonons are strongly damped. Heat then also shifts their frequencies, which is left out, and can change the value by a third or more.", "A separate calculation of its harmonic spectrum, by frozen waves, found no imaginary mode at its own wavevectors."]}, "run_times": {"this_property": ["Drawing of randomly displaced supercells: 1 s on 4 vCPUs (Intel Xeon).", "r²SCAN single point, 88 runs: from 8 s (80 atoms, 2 k-points) to 1.8 min (80 atoms, 16 k-points) on 16 vCPUs, summing to 38 min.", "r²SCAN single point, 2 runs (48 atoms, 4 k-points): 31 s each on 4 vCPUs (Intel Xeon).", "r²SCAN DFPT permittivity and Born charges with their ground state (16 atoms, 80 k-points, 363-point k-mesh for the density and further k-points of its own for the field's response): 3.3 min on 16 vCPUs (Intel Xeon).", "phono3py and FourPhonon, phonon Boltzmann transport with three-phonon scattering and randomly sampled four-phonon processes, after a fit of force constants to given forces (16 atoms, 750 three-phonon q-points): 6.7 min on 16 vCPUs (Intel Xeon).", "Together these used 13 vCPU-hours."]}}